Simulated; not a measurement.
{"series": "Fluorite oxides, in a cell of 32 formula units, as a (001) film at -2% strain", "what_changes": "the host", "about": "These values are gathered from the members' own records, and the series may have further members that aren't given here. A pair of members is compared in the methods that have both. The methods disagree on it if two put it in opposite orders, each by more than any stated margin, and it's otherwise too close to tell if one is within that margin. Signs are counted likewise. A percentage is null where the mean size is within the margin. Agreement between methods doesn't show that they're right.", "quantities": [{"quantity": "the monoclinic (P2₁/c) phase's energy over that of the polar phase in the film's named orientation, in meV per formula unit", "methods_and_checks": ["DFT, from structures that the learned potential PET-MAD proposed. Each semilocal functional has its own relaxations, and any other method is a single point on those of r²SCAN+rVV10. A film is a bulk cell, strained from its own composition's stress-free polar phase. This phase takes its lowest orientation on that plane in r²SCAN+rVV10, while the polar one that it's set against isn't turned. The other methods mostly keep that orientation, which needn't be their lowest. The nearest checks against measurements follow, for r²SCAN+rVV10. The tetragonal phase's energy over the monoclinic's at 0 K, against the heats of that change in hot HfO2 and ZrO2: 28% too high on 2 values (mark 30%); the change is 98% off. This missed our marks. Whether the dopants with which one lab found a high remanent polarisation (Y, La, Sr, Ba, Nd, Sm and Er) favour polar over monoclinic HfO2, at 6.25%, more than those with a low one (Al, Ga, In, Mg, Co and Ni): 42 of 42 pairs go the right way. This met our marks. The order within either group wasn't tested. Which way HfO2's phases move with more Y, Sr, Ba, Mg or Ce, against experiment: 5 of 6 go the right way. This met our marks. The wrong one is Mg's."], "members": [{"member": "Hf0.5Zr0.5O2", "r²SCAN+rVV10": -31.1, "r²SCAN": -46.6, "PBEsol": -46.8, "LDA": -34.3, "HSE06": -52.9}, {"member": "HfO2", "r²SCAN+rVV10": -36.4, "r²SCAN": -52.6, "PBEsol": -51.6, "LDA": -40.5, "HSE06": -56.7, "RPA@r²SCAN": -33.0}, {"member": "ZrO2", "r²SCAN+rVV10": -26.5, "r²SCAN": -41.6, "PBEsol": -42.6, "LDA": -28.9, "HSE06": -49.4, "RPA@r²SCAN": -27.8}], "agreement": {"margin": 2.0, "all methods": {"on_each_member's_sign": {"agree": 3, "disagree": 0}, "on_each_pair's_order": {"agree": 3, "disagree": 0}}, "r²SCAN against r²SCAN+rVV10": {"on_each_member's_sign": {"agree": 3, "disagree": 0}, "on_each_pair's_order": {"agree": 3, "disagree": 0}, "mean_difference": -15.6, "mean_absolute_difference_as_percent_of_the_mean_size": 49.8, "mean_absolute_difference_in_changes_between_members_as_percent_of_their_mean_size": 11.1}, "PBEsol against r²SCAN+rVV10": {"on_each_member's_sign": {"agree": 3, "disagree": 0}, "on_each_pair's_order": {"agree": 3, "disagree": 0}, "mean_difference": -15.7, "mean_absolute_difference_as_percent_of_the_mean_size": 50.0, "mean_absolute_difference_in_changes_between_members_as_percent_of_their_mean_size": 9.1}, "LDA against r²SCAN+rVV10": {"on_each_member's_sign": {"agree": 3, "disagree": 0}, "on_each_pair's_order": {"agree": 3, "disagree": 0}, "mean_difference": -3.23, "mean_absolute_difference_as_percent_of_the_mean_size": 10.3, "mean_absolute_difference_in_changes_between_members_as_percent_of_their_mean_size": 17.2}, "HSE06 against r²SCAN+rVV10": {"on_each_member's_sign": {"agree": 3, "disagree": 0}, "on_each_pair's_order": {"agree": 3, "disagree": 0}, "mean_difference": -21.7, "mean_absolute_difference_as_percent_of_the_mean_size": 69.1, "mean_absolute_difference_in_changes_between_members_as_percent_of_their_mean_size": 26.3}, "RPA@r²SCAN against r²SCAN+rVV10": {"on_each_member's_sign": {"agree": 2, "disagree": 0}, "on_each_pair's_order": {"agree": 1, "disagree": 0}, "mean_difference": 1.05, "mean_absolute_difference_as_percent_of_the_mean_size": 7.5, "mean_absolute_difference_in_changes_between_members_as_percent_of_their_mean_size": 47.5}}}, {"quantity": "the tetragonal (P4₂/nmc) phase's energy over that of the polar phase in the film's named orientation, in meV per formula unit", "methods_and_checks": ["DFT, from structures that the learned potential PET-MAD proposed. Each semilocal functional has its own relaxations, and any other method is a single point on those of r²SCAN+rVV10. A film is a bulk cell, strained from its own composition's stress-free polar phase. This phase takes its lowest orientation on that plane in r²SCAN+rVV10, while the polar one that it's set against isn't turned. The other methods mostly keep that orientation, which needn't be their lowest. The nearest checks against measurements follow, for r²SCAN+rVV10. The tetragonal phase's energy over the monoclinic's at 0 K, against the heats of that change in hot HfO2 and ZrO2: 28% too high on 2 values (mark 30%); the change is 98% off. This missed our marks. Whether the dopants with which one lab found a high remanent polarisation (Y, La, Sr, Ba, Nd, Sm and Er) favour polar over monoclinic HfO2, at 6.25%, more than those with a low one (Al, Ga, In, Mg, Co and Ni): 42 of 42 pairs go the right way. This met our marks. The order within either group wasn't tested. Which way HfO2's phases move with more Y, Sr, Ba, Mg or Ce, against experiment: 5 of 6 go the right way. This met our marks. The wrong one is Mg's."], "members": [{"member": "Hf0.5Zr0.5O2", "r²SCAN+rVV10": 46.1, "r²SCAN": 49.9, "PBEsol": 42.4, "LDA": 29.5, "HSE06": 43.1}, {"member": "HfO2", "r²SCAN+rVV10": 74.9, "r²SCAN": 77.1, "PBEsol": 68.4, "LDA": 60.4, "HSE06": 61.9, "RPA@r²SCAN": 68.8}, {"member": "ZrO2", "r²SCAN+rVV10": 18.0, "r²SCAN": 23.3, "PBEsol": 15.4, "LDA": -4.6, "HSE06": 22.2, "RPA@r²SCAN": 14.2}], "agreement": {"margin": 2.0, "all methods": {"on_each_member's_sign": {"agree": 2, "disagree": 1}, "on_each_pair's_order": {"agree": 3, "disagree": 0}}, "r²SCAN against r²SCAN+rVV10": {"on_each_member's_sign": {"agree": 3, "disagree": 0}, "on_each_pair's_order": {"agree": 3, "disagree": 0}, "mean_difference": 3.77, "mean_absolute_difference_as_percent_of_the_mean_size": 8.1, "mean_absolute_difference_in_changes_between_members_as_percent_of_their_mean_size": 5.4}, "PBEsol against r²SCAN+rVV10": {"on_each_member's_sign": {"agree": 3, "disagree": 0}, "on_each_pair's_order": {"agree": 3, "disagree": 0}, "mean_difference": -4.27, "mean_absolute_difference_as_percent_of_the_mean_size": 9.2, "mean_absolute_difference_in_changes_between_members_as_percent_of_their_mean_size": 6.9}, "LDA against r²SCAN+rVV10": {"on_each_member's_sign": {"agree": 2, "disagree": 1}, "on_each_pair's_order": {"agree": 3, "disagree": 0}, "mean_difference": -17.9, "mean_absolute_difference_as_percent_of_the_mean_size": 38.6, "mean_absolute_difference_in_changes_between_members_as_percent_of_their_mean_size": 14.2}, "HSE06 against r²SCAN+rVV10": {"on_each_member's_sign": {"agree": 3, "disagree": 0}, "on_each_pair's_order": {"agree": 3, "disagree": 0}, "mean_difference": -3.93, "mean_absolute_difference_as_percent_of_the_mean_size": 14.5, "mean_absolute_difference_in_changes_between_members_as_percent_of_their_mean_size": 30.2}, "RPA@r²SCAN against r²SCAN+rVV10": {"on_each_member's_sign": {"agree": 2, "disagree": 0}, "on_each_pair's_order": {"agree": 1, "disagree": 0}, "mean_difference": -4.95, "mean_absolute_difference_as_percent_of_the_mean_size": 10.7, "mean_absolute_difference_in_changes_between_members_as_percent_of_their_mean_size": 4.0}}}, {"quantity": "the best-oriented polar phase's energy over that of the polar phase in the film's named orientation, in meV per formula unit", "methods_and_checks": ["DFT, from structures that the learned potential PET-MAD proposed. Each semilocal functional has its own relaxations, and any other method is a single point on those of r²SCAN+rVV10. A film is a bulk cell, strained from its own composition's stress-free polar phase. This phase takes its lowest orientation on that plane in r²SCAN+rVV10, while the polar one that it's set against isn't turned. The other methods mostly keep that orientation, which needn't be their lowest. The nearest checks against measurements follow, for r²SCAN+rVV10. The tetragonal phase's energy over the monoclinic's at 0 K, against the heats of that change in hot HfO2 and ZrO2: 28% too high on 2 values (mark 30%); the change is 98% off. This missed our marks. Whether the dopants with which one lab found a high remanent polarisation (Y, La, Sr, Ba, Nd, Sm and Er) favour polar over monoclinic HfO2, at 6.25%, more than those with a low one (Al, Ga, In, Mg, Co and Ni): 42 of 42 pairs go the right way. This met our marks. The order within either group wasn't tested. Which way HfO2's phases move with more Y, Sr, Ba, Mg or Ce, against experiment: 5 of 6 go the right way. This met our marks. The wrong one is Mg's."], "members": [{"member": "Hf0.5Zr0.5O2", "r²SCAN+rVV10": -23.7, "r²SCAN": -22.2, "PBEsol": -22.6, "LDA": -24.2, "HSE06": -27.1}, {"member": "HfO2", "r²SCAN+rVV10": -24.0, "r²SCAN": -22.9, "PBEsol": -22.9, "LDA": -24.3, "HSE06": -34.7, "RPA@r²SCAN": -24.8}, {"member": "ZrO2", "r²SCAN+rVV10": -23.3, "r²SCAN": -21.9, "PBEsol": -22.2, "LDA": -24.1, "HSE06": -19.8, "RPA@r²SCAN": -14.3}], "agreement": {"margin": 2.0, "all methods": {"on_each_member's_sign": {"agree": 3, "disagree": 0}, "on_each_pair's_order": {"agree": 0, "disagree": 0, "too_close_to_tell": 3}}, "r²SCAN against r²SCAN+rVV10": {"on_each_member's_sign": {"agree": 3, "disagree": 0}, "on_each_pair's_order": {"agree": 0, "disagree": 0, "too_close_to_tell": 3}, "mean_difference": 1.33, "mean_absolute_difference_as_percent_of_the_mean_size": 5.6, "mean_absolute_difference_in_changes_between_members_as_percent_of_their_mean_size": null}, "PBEsol against r²SCAN+rVV10": {"on_each_member's_sign": {"agree": 3, "disagree": 0}, "on_each_pair's_order": {"agree": 0, "disagree": 0, "too_close_to_tell": 3}, "mean_difference": 1.1, "mean_absolute_difference_as_percent_of_the_mean_size": 4.6, "mean_absolute_difference_in_changes_between_members_as_percent_of_their_mean_size": null}, "LDA against r²SCAN+rVV10": {"on_each_member's_sign": {"agree": 3, "disagree": 0}, "on_each_pair's_order": {"agree": 0, "disagree": 0, "too_close_to_tell": 3}, "mean_difference": -0.533, "mean_absolute_difference_as_percent_of_the_mean_size": 2.3, "mean_absolute_difference_in_changes_between_members_as_percent_of_their_mean_size": null}, "HSE06 against r²SCAN+rVV10": {"on_each_member's_sign": {"agree": 3, "disagree": 0}, "on_each_pair's_order": {"agree": 0, "disagree": 0, "too_close_to_tell": 3}, "mean_difference": -3.53, "mean_absolute_difference_as_percent_of_the_mean_size": 24.8, "mean_absolute_difference_in_changes_between_members_as_percent_of_their_mean_size": null}, "RPA@r²SCAN against r²SCAN+rVV10": {"on_each_member's_sign": {"agree": 2, "disagree": 0}, "on_each_pair's_order": {"agree": 0, "disagree": 0, "too_close_to_tell": 1}, "mean_difference": 4.1, "mean_absolute_difference_as_percent_of_the_mean_size": 20.7, "mean_absolute_difference_in_changes_between_members_as_percent_of_their_mean_size": null}}}, {"quantity": "the polar phase's gap, in eV", "methods_and_checks": ["DFT, from structures that the learned potential PET-MAD proposed. Each semilocal functional has its own relaxations, and any other method is a single point on those of r²SCAN+rVV10. A film is a bulk cell, strained from its own composition's stress-free polar phase. The gap counts a defect's level. The nearest checks against measurements follow. The HSE06 gap, against a film of Hf0.5Zr0.5O2: 6% too high on 1 value (mark 10%). This met our marks."], "members": [{"member": "Hf0.5Zr0.5O2", "r²SCAN+rVV10": 4.58, "r²SCAN": 4.58, "PBEsol": 4.02, "LDA": 4.03, "HSE06": 5.72}, {"member": "HfO2", "r²SCAN+rVV10": 4.96, "r²SCAN": 4.97, "PBEsol": 4.35, "LDA": 4.32, "HSE06": 6.13, "G₀W₀@r²SCAN": 6.52}, {"member": "ZrO2", "r²SCAN+rVV10": 4.37, "r²SCAN": 4.37, "PBEsol": 3.82, "LDA": 3.86, "HSE06": 5.49, "G₀W₀@r²SCAN": 5.78}], "agreement": {"margin": 0.03, "all methods": {"on_each_member's_sign": {"agree": 3, "disagree": 0}, "on_each_pair's_order": {"agree": 3, "disagree": 0}}, "r²SCAN against r²SCAN+rVV10": {"on_each_member's_sign": {"agree": 3, "disagree": 0}, "on_each_pair's_order": {"agree": 3, "disagree": 0}, "mean_difference": 0.00333, "mean_absolute_difference_as_percent_of_the_mean_size": 0.1, "mean_absolute_difference_in_changes_between_members_as_percent_of_their_mean_size": 1.7}, "PBEsol against r²SCAN+rVV10": {"on_each_member's_sign": {"agree": 3, "disagree": 0}, "on_each_pair's_order": {"agree": 3, "disagree": 0}, "mean_difference": -0.573, "mean_absolute_difference_as_percent_of_the_mean_size": 12.4, "mean_absolute_difference_in_changes_between_members_as_percent_of_their_mean_size": 10.2}, "LDA against r²SCAN+rVV10": {"on_each_member's_sign": {"agree": 3, "disagree": 0}, "on_each_pair's_order": {"agree": 3, "disagree": 0}, "mean_difference": -0.567, "mean_absolute_difference_as_percent_of_the_mean_size": 12.2, "mean_absolute_difference_in_changes_between_members_as_percent_of_their_mean_size": 22.0}, "HSE06 against r²SCAN+rVV10": {"on_each_member's_sign": {"agree": 3, "disagree": 0}, "on_each_pair's_order": {"agree": 3, "disagree": 0}, "mean_difference": 1.14, "mean_absolute_difference_as_percent_of_the_mean_size": 24.7, "mean_absolute_difference_in_changes_between_members_as_percent_of_their_mean_size": 8.5}, "G₀W₀@r²SCAN against r²SCAN+rVV10": {"on_each_member's_sign": {"agree": 2, "disagree": 0}, "on_each_pair's_order": {"agree": 1, "disagree": 0}, "mean_difference": 1.48, "mean_absolute_difference_as_percent_of_the_mean_size": 31.8, "mean_absolute_difference_in_changes_between_members_as_percent_of_their_mean_size": 25.4}}}, {"quantity": "the barrier to uniform reversal by the tetragonal structure, in meV per formula unit", "methods_and_checks": ["DFT, from structures that the learned potential PET-MAD proposed. Each semilocal functional has its own relaxations, and any other method is a single point on those of r²SCAN+rVV10. A film is a bulk cell, strained from its own composition's stress-free polar phase. A barrier is its top over the starting state, so it leaves out the larger climb from any lower structure on the way. Barriers have no measured values. The nearest checks against measurements follow, for r²SCAN+rVV10. The steepest slope of a uniform reversal's energy against its polarisation, on the route where it's least, against the coercive fields along c of (111) HfO2 films with Ce, Y or Zr: 7.7 times as large on 5 values (mark 50%). This missed our marks. Films switch by nuclei and moving walls."], "members": [{"member": "Hf0.5Zr0.5O2", "r²SCAN+rVV10": 66.3, "r²SCAN": 65.6, "PBEsol": 61.2, "LDA": 57.0, "HSE06": 60.9}, {"member": "HfO2", "r²SCAN+rVV10": 90.6, "r²SCAN": 90.0, "PBEsol": 83.0, "LDA": 80.6, "HSE06": 81.9, "RPA@r²SCAN": 85.4}, {"member": "ZrO2", "r²SCAN+rVV10": 46.6, "r²SCAN": 45.4, "PBEsol": 43.5, "LDA": 38.8, "HSE06": 42.7, "RPA@r²SCAN": 47.1}], "agreement": {"margin": 2.0, "all methods": {"on_each_member's_sign": {"agree": 3, "disagree": 0}, "on_each_pair's_order": {"agree": 3, "disagree": 0}}, "r²SCAN against r²SCAN+rVV10": {"on_each_member's_sign": {"agree": 3, "disagree": 0}, "on_each_pair's_order": {"agree": 3, "disagree": 0}, "mean_difference": -0.833, "mean_absolute_difference_as_percent_of_the_mean_size": 1.2, "mean_absolute_difference_in_changes_between_members_as_percent_of_their_mean_size": 1.4}, "PBEsol against r²SCAN+rVV10": {"on_each_member's_sign": {"agree": 3, "disagree": 0}, "on_each_pair's_order": {"agree": 3, "disagree": 0}, "mean_difference": -5.27, "mean_absolute_difference_as_percent_of_the_mean_size": 7.8, "mean_absolute_difference_in_changes_between_members_as_percent_of_their_mean_size": 10.2}, "LDA against r²SCAN+rVV10": {"on_each_member's_sign": {"agree": 3, "disagree": 0}, "on_each_pair's_order": {"agree": 3, "disagree": 0}, "mean_difference": -9.03, "mean_absolute_difference_as_percent_of_the_mean_size": 13.3, "mean_absolute_difference_in_changes_between_members_as_percent_of_their_mean_size": 5.0}, "HSE06 against r²SCAN+rVV10": {"on_each_member's_sign": {"agree": 3, "disagree": 0}, "on_each_pair's_order": {"agree": 3, "disagree": 0}, "mean_difference": -6.0, "mean_absolute_difference_as_percent_of_the_mean_size": 8.8, "mean_absolute_difference_in_changes_between_members_as_percent_of_their_mean_size": 10.9}, "RPA@r²SCAN against r²SCAN+rVV10": {"on_each_member's_sign": {"agree": 2, "disagree": 0}, "on_each_pair's_order": {"agree": 1, "disagree": 0}, "mean_difference": -2.35, "mean_absolute_difference_as_percent_of_the_mean_size": 4.2, "mean_absolute_difference_in_changes_between_members_as_percent_of_their_mean_size": 13.0}}}, {"quantity": "the barrier to uniform reversal across the cation planes, in meV per formula unit", "methods_and_checks": ["DFT, from structures that the learned potential PET-MAD proposed. Each semilocal functional has its own relaxations, and any other method is a single point on those of r²SCAN+rVV10. A film is a bulk cell, strained from its own composition's stress-free polar phase. A barrier is its top over the starting state, so it leaves out the larger climb from any lower structure on the way. Barriers have no measured values. The nearest checks against measurements follow, for r²SCAN+rVV10. The steepest slope of a uniform reversal's energy against its polarisation, on the route where it's least, against the coercive fields along c of (111) HfO2 films with Ce, Y or Zr: 7.7 times as large on 5 values (mark 50%). This missed our marks. Films switch by nuclei and moving walls."], "members": [{"member": "Hf0.5Zr0.5O2", "note": "Its own record lists a doubt. In LDA the band across the cation planes settled on another way than in r²SCAN+rVV10, so its top (129.6 meV per formula unit) isn't counted as this route's barrier.", "r²SCAN+rVV10": 143.3, "r²SCAN": 152.4, "PBEsol": 148.5, "HSE06": 170.1}, {"member": "HfO2", "note": "Its own record lists a doubt. In LDA the band across the cation planes settled on another way than in r²SCAN+rVV10, so its top (142.1 meV per formula unit) isn't counted as this route's barrier.", "r²SCAN+rVV10": 164.6, "r²SCAN": 173.9, "PBEsol": 168.0, "HSE06": 188.9, "RPA@r²SCAN": 181.8}, {"member": "ZrO2", "note": "Its own record lists a doubt. In LDA the band across the cation planes settled on another way than in r²SCAN+rVV10, so its top (114.5 meV per formula unit) isn't counted as this route's barrier.", "r²SCAN+rVV10": 123.2, "r²SCAN": 132.4, "PBEsol": 130.0, "HSE06": 152.2, "RPA@r²SCAN": 143.8}], "agreement": {"margin": 2.0, "all methods": {"on_each_member's_sign": {"agree": 3, "disagree": 0}, "on_each_pair's_order": {"agree": 3, "disagree": 0}}, "r²SCAN against r²SCAN+rVV10": {"on_each_member's_sign": {"agree": 3, "disagree": 0}, "on_each_pair's_order": {"agree": 3, "disagree": 0}, "mean_difference": 9.2, "mean_absolute_difference_as_percent_of_the_mean_size": 6.4, "mean_absolute_difference_in_changes_between_members_as_percent_of_their_mean_size": 0.5}, "PBEsol against r²SCAN+rVV10": {"on_each_member's_sign": {"agree": 3, "disagree": 0}, "on_each_pair's_order": {"agree": 3, "disagree": 0}, "mean_difference": 5.13, "mean_absolute_difference_as_percent_of_the_mean_size": 3.6, "mean_absolute_difference_in_changes_between_members_as_percent_of_their_mean_size": 8.2}, "HSE06 against r²SCAN+rVV10": {"on_each_member's_sign": {"agree": 3, "disagree": 0}, "on_each_pair's_order": {"agree": 3, "disagree": 0}, "mean_difference": 26.7, "mean_absolute_difference_as_percent_of_the_mean_size": 18.6, "mean_absolute_difference_in_changes_between_members_as_percent_of_their_mean_size": 11.4}, "RPA@r²SCAN against r²SCAN+rVV10": {"on_each_member's_sign": {"agree": 2, "disagree": 0}, "on_each_pair's_order": {"agree": 1, "disagree": 0}, "mean_difference": 18.9, "mean_absolute_difference_as_percent_of_the_mean_size": 13.1, "mean_absolute_difference_in_changes_between_members_as_percent_of_their_mean_size": 8.2}}}, {"quantity": "the barrier on the lowest free path found, in meV per formula unit", "methods_and_checks": ["DFT, from structures that the learned potential PET-MAD proposed. Each semilocal functional has its own relaxations, and any other method is a single point on those of r²SCAN+rVV10. A film is a bulk cell, strained from its own composition's stress-free polar phase. A barrier is its top over the starting state, so it leaves out the larger climb from any lower structure on the way. On a free path the rows of atoms needn't reverse in step, so its barrier depends on the cell's size. The main method is r²SCAN+rVV10. The other methods have only the saddle that is highest in the main one. Barriers have no measured values. The nearest checks against measurements follow, for r²SCAN+rVV10. The steepest slope of a uniform reversal's energy against its polarisation, on the route where it's least, against the coercive fields along c of (111) HfO2 films with Ce, Y or Zr: 7.7 times as large on 5 values (mark 50%). This missed our marks. Films switch by nuclei and moving walls."], "members": [{"member": "Hf0.5Zr0.5O2", "note": "Its own record lists a doubt. In PET-MAD the free path passes through a structure 44 meV per formula unit below both polar states. The barrier that is given counts from the start, and the climb out of that structure is larger.", "r²SCAN+rVV10": 30.4, "r²SCAN": 30.1, "PBEsol": 28.1, "LDA": 31.6, "HSE06": 33.0}, {"member": "HfO2", "r²SCAN+rVV10": 33.2, "r²SCAN": 34.0, "PBEsol": 32.2, "LDA": 34.0, "HSE06": 36.1}, {"member": "ZrO2", "note": "Its own record lists a doubt. In PET-MAD the free path passes through a structure 31 meV per formula unit below both polar states. The barrier that is given counts from the start, and the climb out of that structure is larger.", "r²SCAN+rVV10": 27.7, "r²SCAN": 27.8, "PBEsol": 25.8, "LDA": 29.5, "HSE06": 31.3}], "agreement": {"margin": 2.0, "all methods": {"on_each_member's_sign": {"agree": 3, "disagree": 0}, "on_each_pair's_order": {"agree": 2, "disagree": 0, "too_close_to_tell": 1}}, "r²SCAN against r²SCAN+rVV10": {"on_each_member's_sign": {"agree": 3, "disagree": 0}, "on_each_pair's_order": {"agree": 3, "disagree": 0}, "mean_difference": 0.2, "mean_absolute_difference_as_percent_of_the_mean_size": 1.3, "mean_absolute_difference_in_changes_between_members_as_percent_of_their_mean_size": 20.0}, "PBEsol against r²SCAN+rVV10": {"on_each_member's_sign": {"agree": 3, "disagree": 0}, "on_each_pair's_order": {"agree": 3, "disagree": 0}, "mean_difference": -1.73, "mean_absolute_difference_as_percent_of_the_mean_size": 5.7, "mean_absolute_difference_in_changes_between_members_as_percent_of_their_mean_size": 23.6}, "LDA against r²SCAN+rVV10": {"on_each_member's_sign": {"agree": 3, "disagree": 0}, "on_each_pair's_order": {"agree": 3, "disagree": 0}, "mean_difference": 1.27, "mean_absolute_difference_as_percent_of_the_mean_size": 4.2, "mean_absolute_difference_in_changes_between_members_as_percent_of_their_mean_size": 18.2}, "HSE06 against r²SCAN+rVV10": {"on_each_member's_sign": {"agree": 3, "disagree": 0}, "on_each_pair's_order": {"agree": 2, "disagree": 0, "too_close_to_tell": 1}, "mean_difference": 3.03, "mean_absolute_difference_as_percent_of_the_mean_size": 10.0, "mean_absolute_difference_in_changes_between_members_as_percent_of_their_mean_size": 18.2}}}, {"quantity": "the polarisation that reverses by the tetragonal structure, in μC/cm²", "methods_and_checks": ["DFT, from structures that the learned potential PET-MAD proposed. Each semilocal functional has its own relaxations, and any other method is a single point on those of r²SCAN+rVV10. A film is a bulk cell, strained from its own composition's stress-free polar phase. The nearest checks against measurements follow, for r²SCAN+rVV10. The polarisation by the tetragonal route, against spontaneous ones inferred from Y-doped HfO2 films: 12% off on 3 values (mark 20%). This met our marks. That polarisation, against √3 times the remanent one of (111) HfO2 films with Ce, Y or Zr: 2.1 times as large on 5 values (mark 20%); the changes are 46% off; 2 of 2 go the right way. This missed our marks. A remanent value counts only the part of a film that is polar and switches."], "members": [{"member": "Hf0.5Zr0.5O2", "r²SCAN+rVV10": 60.5, "r²SCAN": 58.9, "PBEsol": 60.7, "LDA": 62.1}, {"member": "HfO2", "r²SCAN+rVV10": 60.4, "r²SCAN": 58.7, "PBEsol": 60.4, "LDA": 62.2}, {"member": "ZrO2", "r²SCAN+rVV10": 60.7, "r²SCAN": 59.1, "PBEsol": 61.0, "LDA": 62.0}], "agreement": {"margin": 0.3, "all methods": {"on_each_member's_sign": {"agree": 3, "disagree": 0}, "on_each_pair's_order": {"agree": 0, "disagree": 0, "too_close_to_tell": 3}}, "r²SCAN against r²SCAN+rVV10": {"on_each_member's_sign": {"agree": 3, "disagree": 0}, "on_each_pair's_order": {"agree": 0, "disagree": 0, "too_close_to_tell": 3}, "mean_difference": -1.63, "mean_absolute_difference_as_percent_of_the_mean_size": 2.7, "mean_absolute_difference_in_changes_between_members_as_percent_of_their_mean_size": null}, "PBEsol against r²SCAN+rVV10": {"on_each_member's_sign": {"agree": 3, "disagree": 0}, "on_each_pair's_order": {"agree": 0, "disagree": 0, "too_close_to_tell": 3}, "mean_difference": 0.167, "mean_absolute_difference_as_percent_of_the_mean_size": 0.3, "mean_absolute_difference_in_changes_between_members_as_percent_of_their_mean_size": null}, "LDA against r²SCAN+rVV10": {"on_each_member's_sign": {"agree": 3, "disagree": 0}, "on_each_pair's_order": {"agree": 0, "disagree": 0, "too_close_to_tell": 3}, "mean_difference": 1.57, "mean_absolute_difference_as_percent_of_the_mean_size": 2.6, "mean_absolute_difference_in_changes_between_members_as_percent_of_their_mean_size": null}}}, {"quantity": "the polarisation that reverses across the cation planes, in μC/cm²", "methods_and_checks": ["DFT, from structures that the learned potential PET-MAD proposed. Each semilocal functional has its own relaxations, and any other method is a single point on those of r²SCAN+rVV10. A film is a bulk cell, strained from its own composition's stress-free polar phase. The nearest checks against measurements follow, for r²SCAN+rVV10. The polarisation by the tetragonal route, against spontaneous ones inferred from Y-doped HfO2 films: 12% off on 3 values (mark 20%). This met our marks. That polarisation, against √3 times the remanent one of (111) HfO2 films with Ce, Y or Zr: 2.1 times as large on 5 values (mark 20%); the changes are 46% off; 2 of 2 go the right way. This missed our marks. A remanent value counts only the part of a film that is polar and switches."], "members": [{"member": "Hf0.5Zr0.5O2", "r²SCAN+rVV10": 65.6, "r²SCAN": 66.6, "PBEsol": 65.7, "LDA": 66.3}, {"member": "HfO2", "r²SCAN+rVV10": 66.7, "r²SCAN": 67.8, "PBEsol": 66.7, "LDA": 67.1}, {"member": "ZrO2", "r²SCAN+rVV10": 64.4, "r²SCAN": 65.3, "PBEsol": 64.7, "LDA": 65.6}], "agreement": {"margin": 0.3, "all methods": {"on_each_member's_sign": {"agree": 3, "disagree": 0}, "on_each_pair's_order": {"agree": 3, "disagree": 0}}, "r²SCAN against r²SCAN+rVV10": {"on_each_member's_sign": {"agree": 3, "disagree": 0}, "on_each_pair's_order": {"agree": 3, "disagree": 0}, "mean_difference": 1.0, "mean_absolute_difference_as_percent_of_the_mean_size": 1.5, "mean_absolute_difference_in_changes_between_members_as_percent_of_their_mean_size": 8.7}, "PBEsol against r²SCAN+rVV10": {"on_each_member's_sign": {"agree": 3, "disagree": 0}, "on_each_pair's_order": {"agree": 3, "disagree": 0}, "mean_difference": 0.133, "mean_absolute_difference_as_percent_of_the_mean_size": 0.2, "mean_absolute_difference_in_changes_between_members_as_percent_of_their_mean_size": 13.0}, "LDA against r²SCAN+rVV10": {"on_each_member's_sign": {"agree": 3, "disagree": 0}, "on_each_pair's_order": {"agree": 3, "disagree": 0}, "mean_difference": 0.767, "mean_absolute_difference_as_percent_of_the_mean_size": 1.2, "mean_absolute_difference_in_changes_between_members_as_percent_of_their_mean_size": 34.8}}}]}